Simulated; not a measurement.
{"reaction": "Mg(hfac)2 → Mg(hfac) + hfac", "what": "Loss of hfac from bis(hexafluoroacetylacetonato)magnesium as a radical, in the gas", "ligands": {"hfac": "hexafluoroacetylacetonato"}, "about": "Each species is calculated as one uncharged molecule in vacuum, in its lowest form found, whatever its form in a real solid, liquid or vapour. Molecules are chosen to fill series, and some have never been made.", "series": ["Loss of hfac from M(hfac)2 as a radical, in the gas", "Loss of X from MgX2 as a radical, in the gas"], "method": {"program": "The DFT code, in Gaussian basis sets, with all electrons and scalar relativity (X2C).", "structures": "Shapes, conformers and spins were searched with the learned potential OrbMol-v2. The lowest few of each spin were then relaxed in PBE0-D3(BJ), which also gave the harmonic vibrations. That used x2c-TZVPPall on C and H, and the energies' basis on other atoms.", "energies": "Single points on those structures, each with a search for lower electronic states, in x2c-TZVPPall (quadruple zeta from K on) with added diffuse functions, and with no counterpoise correction. Open shells are unrestricted, and so is a singlet where that lowers it. Each species has the spin that is lowest in ωB97M-V, which is the main method. ωB97M(2) is a double hybrid.", "thermal_terms": "An ideal gas at 1 bar, of rigid rotors with PBE0-D3(BJ)'s unscaled harmonic vibrations. The entropy of modes under about 100 cm⁻¹ is damped by Grimme's formula. Only one conformer counts, so entropies and free energies of floppy molecules are rough. All the methods share these terms, and the spin–orbit shift.", "charges_and_bond_orders": "Intrinsic charges and spin populations come from the DFT code's own form of intrinsic atomic orbitals, and bond orders are Wiberg–Mayer indices in similar orbitals.", "spin_orbit_coupling": "Only degenerate radicals' first-order lowering is counted, from their PBE0 orbitals, or for a free atom from the DFT code's built-in PBE atom."}, "check_against_measurements": "This reaction counts as unchecked, as the check had too few cases like it. On 36 measured main-group bond enthalpies (nearly all to H, halogens or alkyls, and none of them to Ga or In), ωB97M-V is off by a mean of 10 kJ/mol (3.1%), and passes the marks that were set beforehand.", "check_of_the_search": "Of 139 random reactions that were searched again, with 2.5 times the effort and other random starts, 0 of 263 species and 2 of 32 saddles came out over 4 kJ/mol lower. The largest fall in a barrier was 41 kJ/mol (13%). The reaction enthalpies moved by a mean of 0.1 kJ/mol (0.04%). That leaves out 1 whose repeat hadn't ended.", "products_less_reactants": {"enthalpy_at_298_K_kJ_per_mol": {"ωB97M-V": 555.5, "PBE0-D3(BJ)": 536.6, "r²SCAN-D4": 541.1, "ωB97M(2)": 539.1}, "agreement": "The 4 values agree on its sign. They span 19 kJ/mol, or 3% of ωB97M-V's.", "its_parts_kJ_per_mol": {"ωB97M-V electronic energy": 567.2, "spin–orbit shift": 0.0, "PBE0-D3(BJ) zero-point energy": -12.3, "heating to 298 K": 0.6}, "PBE0-D3(BJ)_entropy_at_298_K_J_per_mol_K": 227, "ωB97M-V_Gibbs_energy_at_1_bar_kJ_per_mol": {"298 K": 488, "500 K": 439, "700 K": 391}, "D3(BJ)_dispersion's_part_of_PBE0's_value_kJ_per_mol": 9.8}, "the_broken_bond_in_PBE0-D3(BJ)": {"ligand": "hfac", "binds": "by 2 of its 2 possible donor atoms", "distances_Å": {"Mg–O": [1.95, 1.95]}, "sum_of_those_bonds'_orders": 0.31, "ligand's_intrinsic_charge_e": -0.84, "ligand's_Bader_charge_e": -0.89, "electronic_energy_to_part_the_unrelaxed_fragments_kJ_per_mol": 580, "their_relaxation_afterwards_kJ_per_mol": {"the rest": -2, "the ligand": -31}}, "ceilings_on_the_rate": {"method": "A rough ceiling, as no path was searched: the equilibrium constant, times the rate at which the two products would rejoin if every collision of hard spheres 5 Å across did so, and at most kT/h. A barrier to rejoining, a change of spin or the need to line up makes the real rate lower, perhaps by powers of ten. It's the forward rate alone, in the high-pressure limit, so a small molecule at a reactor's pressure can be far slower, and a surface far faster. The rates aren't checked against measurements, and an error of 10 kJ/mol changes one 8-fold at 300 °C. The methods share their entropies, whose error can be tenfold too, and isn't in the spread.", "200 °C": {"log10_of_the_rate_per_s": {"ωB97M-V": -39.6, "PBE0-D3(BJ)": -37.5, "r²SCAN-D4": -38.1, "ωB97M(2)": -37.8}, "spread_across_methods_in_powers_of_ten": 2.1, "in_ωB97M-V": {"set_by": "the products' parting", "ΔH_kJ_per_mol": 554, "log10_of_the_prefactor_of_exp(−ΔH/RT)_per_s": 21.5}}, "300 °C": {"log10_of_the_rate_per_s": {"ωB97M-V": -28.9, "PBE0-D3(BJ)": -27.2, "r²SCAN-D4": -27.6, "ωB97M(2)": -27.4}, "spread_across_methods_in_powers_of_ten": 1.7, "in_ωB97M-V": {"set_by": "the products' parting", "ΔH_kJ_per_mol": 553, "log10_of_the_prefactor_of_exp(−ΔH/RT)_per_s": 21.5}}, "400 °C": {"log10_of_the_rate_per_s": {"ωB97M-V": -21.3, "PBE0-D3(BJ)": -19.9, "r²SCAN-D4": -20.2, "ωB97M(2)": -20.1}, "spread_across_methods_in_powers_of_ten": 1.5, "in_ωB97M-V": {"set_by": "the products' parting", "ΔH_kJ_per_mol": 552, "log10_of_the_prefactor_of_exp(−ΔH/RT)_per_s": 21.5}}}, "species": [{"species": "Mg(hfac)2", "name": "bis(hexafluoroacetylacetonato)magnesium", "formula": "C10H2F12MgO4", "spin": "singlet", "starts_relaxed": {"by the learned potential": 32, "by DFT, until clearly higher": 3}, "in_PBE0-D3(BJ)": {"bonds_to_the_centre": [{"ligand": "hfac", "count": 2, "binds": "by 2 of its 2 possible donor atoms", "distances_Å": {"Mg–O": [1.95, 1.95]}, "sum_of_those_bonds'_orders": 0.31, "ligand's_intrinsic_charge_e": -0.84}], "angles_degrees": {"O–Mg–O": [91, 119, 120]}, "centre's_charge_e": {"intrinsic": 1.67, "Bader": 1.78}, "dipole_moment_D": 0.02, "highest_filled_level_eV": -8.35, "orbital_gap_eV": 5.12, "zero_point_energy_kJ_per_mol": 356.6, "entropy_at_298_K_J_per_mol_K": 709, "strongest_harmonic_infrared_bands_[cm⁻¹,km/mol]": [[1203, 853], [1243, 1044], [1281, 956], [1548, 819], [1703, 925]], "atoms_Å": "Mg 0.000 0.000 0.000; F 3.969 2.369 -0.032; C 4.088 1.088 -0.374; F 5.225 0.626 0.144; F 4.179 1.016 -1.701; C 2.857 0.301 0.107; O 1.773 0.726 -0.359; C 3.043 -0.770 0.978; C 1.966 -1.521 1.445; C 2.239 -2.690 2.406; F 1.599 -2.489 3.556; F 3.535 -2.840 2.675; F 1.794 -3.827 1.873; O 0.752 -1.363 1.174; H 4.039 -1.022 1.298; F -4.625 2.484 0.402; C -3.428 2.317 0.961; F -2.834 3.507 1.029; F -3.610 1.869 2.202; C -2.540 1.334 0.178; O -1.406 1.167 0.682; C -3.052 0.740 -0.974; C -2.296 -0.159 -1.723; C -2.919 -0.779 -2.985; F -2.949 -2.105 -2.870; F -2.183 -0.469 -4.051; F -4.163 -0.355 -3.204; O -1.126 -0.545 -1.495; H -4.053 0.981 -1.291"}}, {"species": "Mg(hfac)", "name": "(hexafluoroacetylacetonato)magnesium", "formula": "C5HF6MgO2", "spin": "doublet", "⟨S²⟩_in_ωB97M-V": 0.75, "starts_relaxed": {"by the learned potential": 24, "by DFT, until clearly higher": 2}, "in_PBE0-D3(BJ)": {"bonds_to_the_centre": [{"ligand": "hfac", "count": 1, "binds": "by 2 of its 2 possible donor atoms", "distances_Å": {"Mg–O": [1.989, 1.989]}, "sum_of_those_bonds'_orders": 0.24, "ligand's_intrinsic_charge_e": -0.92}], "angles_degrees": {"O–Mg–O": [88]}, "centre's_charge_e": {"intrinsic": 0.92, "Bader": 0.95}, "centre's_intrinsic_spin_population": 0.91, "dipole_moment_D": 0.33, "highest_filled_level_eV": -5.15, "orbital_gap_eV": 2.17, "zero_point_energy_kJ_per_mol": 177.3, "entropy_at_298_K_J_per_mol_K": 474, "strongest_harmonic_infrared_bands_[cm⁻¹,km/mol]": [[1200, 462], [1241, 509], [1279, 468], [1531, 274], [1706, 430]], "atoms_Å": "Mg 0.000 0.000 0.000; F -3.378 3.215 0.206; C -3.752 2.063 -0.348; F -5.005 1.812 0.029; F -3.744 2.215 -1.672; C -2.774 0.946 0.057; O -1.591 1.157 -0.295; C -3.268 -0.157 0.749; C -2.424 -1.194 1.138; C -3.022 -2.388 1.902; F -2.438 -2.503 3.094; F -4.335 -2.268 2.096; F -2.808 -3.514 1.222; O -1.190 -1.287 0.940; H -4.317 -0.209 0.987"}}, {"species": "hfac", "name": "the neutral radical of the hexafluoroacetylacetonato ligand", "formula": "C5HF6O2", "smiles": "[O]C(=CC(=O)C(F)(F)F)C(F)(F)F", "spin": "doublet", "⟨S²⟩_in_ωB97M-V": 0.775}], "run_times": ["search over shapes, conformers and spins, with the learned potential OrbMol-v2, 3 runs (14 to 29 atoms): 66 to 226 s each on 4 vCPUs (AMD EPYC).", "PBE0-D3(BJ) relaxations and vibrations, in the DFT code (29 atoms): 1,011 s on 16 vCPUs (AMD EPYC).", "single points in four functionals, with PBE0's charges and bond orders, in the DFT code (29 atoms): 296 s on 16 vCPUs (AMD EPYC).", "PBE0-D3(BJ) relaxations and vibrations, in the DFT code, 2 runs (14 to 15 atoms): 222 to 657 s each on 8 vCPUs (AMD EPYC).", "single points in four functionals, with PBE0's charges and bond orders, in the DFT code, 2 runs (14 to 15 atoms): 73 to 184 s each on 8 vCPUs (AMD EPYC).", "PBE0-D3(BJ) single points of the two unrelaxed fragments, in the DFT code (15 atoms): 29 s on 16 vCPUs (AMD EPYC)."]}